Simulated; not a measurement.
{"series": "N in diamond", "what_changes": "the dopant's concentration, and with it the shape of its ordered array", "about": "These values are gathered from the members' own records, and the series may have further members that aren't given here. A pair of members is compared in the methods that have both. The methods disagree on it if two put it in opposite orders, each by more than any stated margin, and it's otherwise too close to tell if one is within that margin. Signs are counted likewise. A percentage is null where the mean size is within the margin. Agreement between methods doesn't show that they're right.", "quantities": [{"quantity": "free electrons for each dopant, with holes negative", "methods_and_checks": ["Plane-wave PAW calculations in VASP 6.6.1 (our patched build) of ordered supercells with the undoped lattice, on r²SCAN's structures (with rVV10 in a layered host), with no spin–orbit coupling. Our own script unfolds their bands onto the host's."], "members": [{"member": "0.781% of the C sites (1.4×10²¹ cm⁻³)", "note": "It lowers its site's symmetry to the point group 3m. In HSE06, r²SCAN, TASK and LAK it has a moment. In HSE06, r²SCAN, TASK and LAK other states lie between the host's edges, so the cell's own gap is narrower.", "HSE06": 0.0, "r²SCAN": 0.0, "TASK": 0.0, "LAK": 0.0}, {"member": "1.56% of the C sites (2.8×10²¹ cm⁻³)", "note": "It lowers its site's symmetry to the point group 3m. In HSE06, r²SCAN, TASK and LAK it has a moment. In HSE06, r²SCAN, TASK and LAK other states lie between the host's edges, so the cell's own gap is narrower.", "HSE06": 0.0, "r²SCAN": 0.0, "TASK": 0.0, "LAK": 0.0}, {"member": "3.12% of the C sites (5.5×10²¹ cm⁻³)", "note": "It lowers its site's symmetry to the point group 3m. In HSE06, r²SCAN, TASK and LAK it has a moment. In HSE06 and TASK a band edge isn't well defined. In r²SCAN and LAK other states lie between the host's edges, so the cell's own gap is narrower.", "HSE06": 0.0, "r²SCAN": 0.0, "TASK": 0.0, "LAK": 0.0}], "agreement": {"margin": 0.15, "all methods": {"on_each_member's_sign": {"agree": 0, "disagree": 0, "too_close_to_tell": 3}, "on_each_pair's_order": {"agree": 0, "disagree": 0, "too_close_to_tell": 3}}, "r²SCAN against HSE06": {"on_each_member's_sign": {"agree": 0, "disagree": 0, "too_close_to_tell": 3}, "on_each_pair's_order": {"agree": 0, "disagree": 0, "too_close_to_tell": 3}, "mean_difference": 0.0, "mean_absolute_difference_as_percent_of_the_mean_size": null, "mean_absolute_difference_in_changes_between_members_as_percent_of_their_mean_size": null}, "TASK against HSE06": {"on_each_member's_sign": {"agree": 0, "disagree": 0, "too_close_to_tell": 3}, "on_each_pair's_order": {"agree": 0, "disagree": 0, "too_close_to_tell": 3}, "mean_difference": 0.0, "mean_absolute_difference_as_percent_of_the_mean_size": null, "mean_absolute_difference_in_changes_between_members_as_percent_of_their_mean_size": null}, "LAK against HSE06": {"on_each_member's_sign": {"agree": 0, "disagree": 0, "too_close_to_tell": 3}, "on_each_pair's_order": {"agree": 0, "disagree": 0, "too_close_to_tell": 3}, "mean_difference": 0.0, "mean_absolute_difference_as_percent_of_the_mean_size": null, "mean_absolute_difference_in_changes_between_members_as_percent_of_their_mean_size": null}}}, {"quantity": "the gap between the cell's own filled and empty bands, at the undoped lattice, in eV", "methods_and_checks": ["Plane-wave PAW calculations in VASP 6.6.1 (our patched build) of ordered supercells with the undoped lattice, on r²SCAN's structures (with rVV10 in a layered host), with no spin–orbit coupling. Our own script unfolds their bands onto the host's. It's over the k-points that were run, and counts the dopant's own bands. It's negative where they overlap, and isn't given where the carriers are clearly free or a band is partly filled."], "members": [{"member": "0.781% of the C sites (1.4×10²¹ cm⁻³)", "note": "It lowers its site's symmetry to the point group 3m. In HSE06, r²SCAN, TASK and LAK it has a moment. In HSE06, r²SCAN, TASK and LAK other states lie between the host's edges, so the cell's own gap is narrower.", "HSE06": 2.091, "r²SCAN": 1.377, "TASK": 1.361, "LAK": 1.564}, {"member": "1.56% of the C sites (2.8×10²¹ cm⁻³)", "note": "It lowers its site's symmetry to the point group 3m. In HSE06, r²SCAN, TASK and LAK it has a moment. In HSE06, r²SCAN, TASK and LAK other states lie between the host's edges, so the cell's own gap is narrower.", "HSE06": 1.899, "r²SCAN": 1.159, "TASK": 1.13, "LAK": 1.344}, {"member": "3.12% of the C sites (5.5×10²¹ cm⁻³)", "note": "It lowers its site's symmetry to the point group 3m. In HSE06, r²SCAN, TASK and LAK it has a moment. In HSE06 and TASK a band edge isn't well defined. In r²SCAN and LAK other states lie between the host's edges, so the cell's own gap is narrower.", "HSE06": 1.716, "r²SCAN": 0.975, "TASK": 0.903, "LAK": 1.131}], "agreement": {"margin": 0.01, "all methods": {"on_each_member's_sign": {"agree": 3, "disagree": 0}, "on_each_pair's_order": {"agree": 3, "disagree": 0}}, "r²SCAN against HSE06": {"on_each_member's_sign": {"agree": 3, "disagree": 0}, "on_each_pair's_order": {"agree": 3, "disagree": 0}, "mean_difference": -0.732, "mean_absolute_difference_as_percent_of_the_mean_size": 38.5, "mean_absolute_difference_in_changes_between_members_as_percent_of_their_mean_size": 7.2}, "TASK against HSE06": {"on_each_member's_sign": {"agree": 3, "disagree": 0}, "on_each_pair's_order": {"agree": 3, "disagree": 0}, "mean_difference": -0.771, "mean_absolute_difference_as_percent_of_the_mean_size": 40.5, "mean_absolute_difference_in_changes_between_members_as_percent_of_their_mean_size": 22.1}, "LAK against HSE06": {"on_each_member's_sign": {"agree": 3, "disagree": 0}, "on_each_pair's_order": {"agree": 3, "disagree": 0}, "mean_difference": -0.556, "mean_absolute_difference_as_percent_of_the_mean_size": 29.2, "mean_absolute_difference_in_changes_between_members_as_percent_of_their_mean_size": 15.5}}}, {"quantity": "the change in the gap between the host's band edges, at the undoped lattice, in eV", "methods_and_checks": ["Plane-wave PAW calculations in VASP 6.6.1 (our patched build) of ordered supercells with the undoped lattice, on r²SCAN's structures (with rVV10 in a layered host), with no spin–orbit coupling. Our own script unfolds their bands onto the host's. None of these functionals has the carriers' dynamical screening, which narrows a real doped crystal's gap, and only the hybrid has part of their exchange. The gap's narrowing by carriers missed our check: for Si in β-Ga₂O₃ and Zn in GaAs, HSE06 gave only about 12% of that inferred from measurements, and the meta-GGAs about 5%. For 11 isovalent dopants in tetrahedral hosts and In₂O₃, HSE06's change of gap, with the lattice free, always had the measured sign, and a median error of 0.02 eV, or 18% (15 to 34% in the meta-GGAs). It missed our check on the differences between one host's dopants. The array's shape matters. For 147 dopants in two shapes of cell, scaled to one concentration, r²SCAN's change of gap differed by a median of 0.012 eV (28% of it), and for one in ten by over 0.04 eV, or more than its own size. The edges are the host's own, at Γ and at 0.73 of the way from Γ to X, and each is the mean of any states that the dopant splits, at one k-point of the cell. Its own states, a split-off one or another valley may lie further into the gap."], "members": [{"member": "0.781% of the C sites (1.4×10²¹ cm⁻³)", "note": "It lowers its site's symmetry to the point group 3m. In HSE06, r²SCAN, TASK and LAK it has a moment. In HSE06, r²SCAN, TASK and LAK other states lie between the host's edges, so the cell's own gap is narrower.", "HSE06": -0.056, "r²SCAN": -0.045, "TASK": -0.043, "LAK": -0.06}, {"member": "1.56% of the C sites (2.8×10²¹ cm⁻³)", "note": "It lowers its site's symmetry to the point group 3m. In HSE06, r²SCAN, TASK and LAK it has a moment. In HSE06, r²SCAN, TASK and LAK other states lie between the host's edges, so the cell's own gap is narrower.", "HSE06": -0.065, "r²SCAN": -0.056, "TASK": -0.054, "LAK": -0.081}, {"member": "3.12% of the C sites (5.5×10²¹ cm⁻³)", "note": "It lowers its site's symmetry to the point group 3m. In HSE06, r²SCAN, TASK and LAK it has a moment. In HSE06 and TASK a band edge isn't well defined. In r²SCAN and LAK other states lie between the host's edges, so the cell's own gap is narrower.", "r²SCAN": -0.095, "LAK": -0.163}], "agreement": {"margin": 0.01, "all methods": {"on_each_member's_sign": {"agree": 3, "disagree": 0}, "on_each_pair's_order": {"agree": 2, "disagree": 0, "too_close_to_tell": 1}}, "LAK against r²SCAN": {"on_each_member's_sign": {"agree": 3, "disagree": 0}, "on_each_pair's_order": {"agree": 3, "disagree": 0}, "mean_difference": -0.036, "mean_absolute_difference_as_percent_of_the_mean_size": 55.1, "mean_absolute_difference_in_changes_between_members_as_percent_of_their_mean_size": 106.0}, "HSE06 against r²SCAN": {"on_each_member's_sign": {"agree": 2, "disagree": 0}, "on_each_pair's_order": {"agree": 0, "disagree": 0, "too_close_to_tell": 1}, "mean_difference": -0.01, "mean_absolute_difference_as_percent_of_the_mean_size": 19.8, "mean_absolute_difference_in_changes_between_members_as_percent_of_their_mean_size": 18.2}, "TASK against r²SCAN": {"on_each_member's_sign": {"agree": 2, "disagree": 0}, "on_each_pair's_order": {"agree": 1, "disagree": 0}, "mean_difference": 0.002, "mean_absolute_difference_as_percent_of_the_mean_size": 4.0, "mean_absolute_difference_in_changes_between_members_as_percent_of_their_mean_size": 0.0}}}, {"quantity": "the change in the gap once the lattice is free, in eV", "methods_and_checks": ["Plane-wave PAW calculations in VASP 6.6.1 (our patched build) of ordered supercells with the undoped lattice, on r²SCAN's structures (with rVV10 in a layered host), with no spin–orbit coupling. Our own script unfolds their bands onto the host's. None of these functionals has the carriers' dynamical screening, which narrows a real doped crystal's gap, and only the hybrid has part of their exchange. The gap's narrowing by carriers missed our check: for Si in β-Ga₂O₃ and Zn in GaAs, HSE06 gave only about 12% of that inferred from measurements, and the meta-GGAs about 5%. For 11 isovalent dopants in tetrahedral hosts and In₂O₃, HSE06's change of gap, with the lattice free, always had the measured sign, and a median error of 0.02 eV, or 18% (15 to 34% in the meta-GGAs). It missed our check on the differences between one host's dopants. The array's shape matters. For 147 dopants in two shapes of cell, scaled to one concentration, r²SCAN's change of gap differed by a median of 0.012 eV (28% of it), and for one in ten by over 0.04 eV, or more than its own size. The edges are the host's own, at Γ and at 0.73 of the way from Γ to X, and each is the mean of any states that the dopant splits, at one k-point of the cell. Its own states, a split-off one or another valley may lie further into the gap. To that is added the undoped host's change of gap, in r²SCAN, under the strain that would free the doped cell."], "members": [{"member": "0.781% of the C sites (1.4×10²¹ cm⁻³)", "note": "It lowers its site's symmetry to the point group 3m. In HSE06, r²SCAN, TASK and LAK it has a moment. In HSE06, r²SCAN, TASK and LAK other states lie between the host's edges, so the cell's own gap is narrower.", "HSE06": -0.061, "r²SCAN": -0.05, "TASK": -0.048, "LAK": -0.065}, {"member": "1.56% of the C sites (2.8×10²¹ cm⁻³)", "note": "It lowers its site's symmetry to the point group 3m. In HSE06, r²SCAN, TASK and LAK it has a moment. In HSE06, r²SCAN, TASK and LAK other states lie between the host's edges, so the cell's own gap is narrower.", "HSE06": -0.075, "r²SCAN": -0.067, "TASK": -0.064, "LAK": -0.091}, {"member": "3.12% of the C sites (5.5×10²¹ cm⁻³)", "note": "It lowers its site's symmetry to the point group 3m. In HSE06, r²SCAN, TASK and LAK it has a moment. In HSE06 and TASK a band edge isn't well defined. In r²SCAN and LAK other states lie between the host's edges, so the cell's own gap is narrower.", "r²SCAN": -0.115, "LAK": -0.183}], "agreement": {"margin": 0.01, "all methods": {"on_each_member's_sign": {"agree": 3, "disagree": 0}, "on_each_pair's_order": {"agree": 3, "disagree": 0}}, "LAK against r²SCAN": {"on_each_member's_sign": {"agree": 3, "disagree": 0}, "on_each_pair's_order": {"agree": 3, "disagree": 0}, "mean_difference": -0.0357, "mean_absolute_difference_as_percent_of_the_mean_size": 46.1, "mean_absolute_difference_in_changes_between_members_as_percent_of_their_mean_size": 81.5}, "HSE06 against r²SCAN": {"on_each_member's_sign": {"agree": 2, "disagree": 0}, "on_each_pair's_order": {"agree": 1, "disagree": 0}, "mean_difference": -0.0095, "mean_absolute_difference_as_percent_of_the_mean_size": 16.2, "mean_absolute_difference_in_changes_between_members_as_percent_of_their_mean_size": 17.6}, "TASK against r²SCAN": {"on_each_member's_sign": {"agree": 2, "disagree": 0}, "on_each_pair's_order": {"agree": 1, "disagree": 0}, "mean_difference": 0.0025, "mean_absolute_difference_as_percent_of_the_mean_size": 4.3, "mean_absolute_difference_in_changes_between_members_as_percent_of_their_mean_size": 5.9}}}, {"quantity": "the lattice's mean linear strain over the dopants' density, in Å³", "methods_and_checks": ["r²SCAN in VASP 6.6.1 (our patched build): the stress of an ordered supercell, relaxed at the undoped lattice, over the host's stiffness. Against measured lattices, for 17 dopants in Si, Ge, diamond, GaAs, GaSb and two oxides, the median error in the strain over the dopants' density was 0.25 Å³, or 9%, with every sign right, which passed our check. In those oxides, Nb's in SrTiO₃ was 1% too large, and Sn's in In₂O₃ 37% too small. It has no layered host."], "members": [{"member": "0.781% of the C sites (1.4×10²¹ cm⁻³)", "note": "It lowers its site's symmetry to the point group 3m. In HSE06, r²SCAN, TASK and LAK it has a moment. In HSE06, r²SCAN, TASK and LAK other states lie between the host's edges, so the cell's own gap is narrower.", "r²SCAN": 0.53}, {"member": "1.56% of the C sites (2.8×10²¹ cm⁻³)", "note": "It lowers its site's symmetry to the point group 3m. In HSE06, r²SCAN, TASK and LAK it has a moment. In HSE06, r²SCAN, TASK and LAK other states lie between the host's edges, so the cell's own gap is narrower.", "r²SCAN": 0.54}, {"member": "3.12% of the C sites (5.5×10²¹ cm⁻³)", "note": "It lowers its site's symmetry to the point group 3m. In HSE06, r²SCAN, TASK and LAK it has a moment. In HSE06 and TASK a band edge isn't well defined. In r²SCAN and LAK other states lie between the host's edges, so the cell's own gap is narrower.", "r²SCAN": 0.52}]}]}